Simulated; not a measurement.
{"formula": "TiFePt2", "space_group": "I4/mmm", "property": "surface energy and work function", "of": {"face": "(1 1 2)", "termination": "TiFePt2, with TiFePt2 at 2.23 Å beneath it as cut"}, "method": {"name": "r²SCAN on a slab", "program": "dft", "known_error": "In our r²SCAN tests on four faces of Fe and Ni, work functions were 0.25 to 1.0 eV too low, and Fe's mean surface energy matched measurement; other magnets' are untested."}, "notes": ["The slab was started in the crystal's magnetic order, and no other was tried at the face.", "The surface stress is rough: in our test on one face of a metal, it went from 0.8 to 1.9 N/m with the mesh and the thickness.", "The moments are sizes, for each element's outermost atoms, however deep those lie. Each is within a sphere whose radius is about 0.4 of its atom's shortest bond, so a change in that bond at the face changes the value by that alone.", "The cut breaks 15.5 Fe–Pt (2.73 Å), 15.5 Ti–Pt (2.73 Å), 7.7 Pt–Pt (2.75 Å) and 7.7 Ti–Fe (2.75 Å) bonds per nm², for the two new faces together.", "The slab is bare and stoichiometric. A learned potential (PET-OMat) chose its cut and starting positions, from which r²SCAN relaxed it. A reconstruction may have been missed, and no other thickness was tried.", "The values leave out spin–orbit coupling.", "The remaining notes are on the crystal's structure and ground state.", "r²SCAN can give a metal moments that are too large, or that the real one lacks, and can choose the wrong order."], "caution": "Some of these results are doubtful; see the notes after them.", "values": {"surface_energy_J_per_m2": 2.03, "work_function_eV": 4.6, "tensile_surface_stress_averaged_over_directions_N_per_m": 2.6, "outer_atoms_move_out_from_slab_middle_A": {"Ti": -0.05, "Pt": -0.03, "Fe": 0.06}, "moment_within_spheres_of_topmost_atoms_μB": {"Ti": 0.37, "Fe": 3.3}, "their_moment_within_spheres_in_the_crystal_μB": {"Ti": 0.45, "Fe": 3.04}}, "structure": {"cell": {"a": 3.887, "c": 7.648}, "sites": [["Ti", "2a", 0, 0, 0], ["Fe", "2b", 0, 0, 0.5], ["Pt", "4d", 0, 0.5, 0.25]], "relaxed_in": "r²SCAN", "starting_structure": "a calculated one from the Alexandria database", "slab": {"atoms": 20, "thickness_A": 11.2, "surface_cell": {"a": 4.71, "b": 5.5, "gamma": 90.0}}}, "ground_state": {"method": "r²SCAN", "program": "dft", "energy_above_hull_meV_per_atom": 0, "magnetic_order": "ferromagnetic"}, "notes_on_the_results": {"notes": ["Relaxing forms new Ti–Fe bonds of 2.90 Å in place of severed ones.", "It moves Ti atoms by up to 1.2 Å, so the values are of a face that has rearranged, and may no longer end as it was cut.", "The remaining notes are on the crystal's structure and ground state.", "An estimate puts this formula's other structure higher. It rests on a stored DFT result in the DFT code's r²SCAN."]}, "run_times": {"this_property": ["The learned potential PET-OMat, first guess at the structure, which DFT may not use (4 atoms): 9 s on 4 vCPUs (Intel Xeon).", "The learned potential PET-OMat, screening and relaxations of candidate slabs, 3 runs (at most 96 atoms): from 26 s (1 face) to 98 s (13 faces) on 16 vCPUs (AMD EPYC), summing to 2.5 min.", "r²SCAN relaxation in a fixed cell (20 atoms, 56 k-points, spin-polarised, cell with vacuum, 11 steps): 2.0 min on 16 vCPUs (Intel Xeon).", "r²SCAN single point (20 atoms, 120 k-points, spin-polarised, cell with vacuum): 35 s on 16 vCPUs (AMD EPYC).", "r²SCAN single point (4 atoms, 3,600 k-points, spin-polarised): 65 s on 4 vCPUs (Intel Xeon Platinum 8488C).", "r²SCAN relaxation in a fixed cell, 4 runs (spin-polarised, cell with vacuum): from 29 s (12 atoms, 100 k-points, 5 steps) to 63 s (24 atoms, 50 k-points, 5 steps) on 16 vCPUs (AMD EPYC), summing to 2.7 min.", "r²SCAN single point, 6 runs (spin-polarised): from 28 s (12 atoms, 196 k-points, cell with vacuum) to 81 s (24 atoms, 98 k-points, cell with vacuum) on 16 vCPUs (AMD EPYC), summing to 4.9 min.", "r²SCAN single point, 2 runs (4 atoms, spin-polarised): 78 s (3,332 k-points) and 89 s (3,724 k-points) on 4 vCPUs (Intel Xeon).", "Together these used 3.6 vCPU-hours.", "These runs were for 5 cuts of its faces together."]}}